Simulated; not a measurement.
{"material": "amorphous Zr₅₁Al₃₀Y₁₉ oxide", "nominal_atomic_percent": {"Al": 10.89, "O": 63.7, "Y": 6.9, "Zr": 18.51}, "how_its_cells_were_made": "The learned potential PET-MAD-S 1.6 cooled 6 melts of about 101 atoms (starting temperature 3700 to 4200 K) at 80 to 92 K/ps, with its pressure corrected to DFT's, to 45% of their starting temperature, and then to 300 K in a few ps. VASP, in r²SCAN+rVV10 without spin, then relaxed each glass's atoms and volume at 0 K. Springs kept the hot anions from pairing. So fast a quench leaves more disorder than a real glass has, and the composition may really crystallise or unmix.", "cells": 6, "density": {"method": "The volume that VASP's r²SCAN+rVV10 gave after the learned potential's quench.", "known_error": "It was 4% from the measured density (root mean square) in 45 oxide glasses and dense films.", "g_per_cm3": 4.86}, "thermal_conductivity": {"method": "Calculated by the harmonic theory of Allen and Feldman, in r²SCAN+rVV10 without spin, by our plane-wave PAW DFT code. That relaxed each cell's atoms again at its volume, to 0.003 eV/Å, and found its force constants by perturbation theory, at 500 eV and Γ. They were interpolated to 4×4×4 wavevectors, with the long-ranged forces of the Born charges. A mode's diffusivity sums its couplings to the others by the heat flux, and we gave that sum's delta function a Gaussian's standard deviation of 1.2 meV, which is four spacings of the lower half of the modes. The modes have Bose–Einstein statistics, and the structure is frozen at every temperature. Anharmonicity, the long free paths of sound waves, any electrons' heat and a film's interfaces are left out.", "known_error": "It usually reads low, and it failed its check on films. For about 55 bulk oxide glasses at room temperature, it gave a median 0.8 of the measured value, and 0.65 to 1.1 for eight in ten. About a quarter of those were measured as diffusivities, which we multiplied by our own heat capacities. For 19 oxide and nitride films the median was 0.8 too, but that range was 0.5 to 1.6, and it predicted the changes between one laboratory's films no better than assuming none. In–Zn and In–Ga–Zn oxides read 0.45 to 0.75, and no oxide of Hf or Zr could be checked. Other temperatures are nearly unchecked, and the cold values can be much lower still, as Si₃N₄'s was at 100 K.", "numerical_tests": "In tests on three to fourteen oxide cells each, other k-points, a higher cutoff or HSE06 moved the value at 300 K by under 2%. Twice the atoms moved Al₂O₃'s by 2%, and SiO₂'s by −1 ± 8%. VASP's force constants, with our own sum, agreed within 3% in two cells.", "at_300_k_w_per_m_k": 1.01, "its_standard_error_over_the_cells": 0.01, "by_cell_at_300_k_w_per_m_k": {"1": 0.975, "2": 1.0, "3": 0.982, "4": 1.05, "5": 1.02, "6": 1.03}, "thermal_diffusivity_at_300_k_mm2_per_s": 0.411, "by_temperature_w_per_m_k": {"100 K": 0.466, "150 K": 0.674, "200 K": 0.826, "250 K": 0.935, "300 K": 1.01, "400 K": 1.11, "500 K": 1.16, "600 K": 1.19}}, "minimum_thermal_conductivity": {"method": "Cahill and Pohl's formula, for comparison, with the speeds of sound from Voigt's averages of VASP's r²SCAN+rVV10 elastic constants. For those a learned potential proposed how the ions follow a strain.", "known_error": "For about 75 oxides and nitrides, the value at 300 K was a median 1.0 times the measured one, and 0.7 to 1.6 for eight in ten. Such cells' Young's moduli average about a fifth under the measured ones, so the speeds are probably a tenth low.", "longitudinal_and_transverse_speeds_km_per_s": [6.33, 3.3], "at_300_k_w_per_m_k": 1.1, "at_high_temperature_w_per_m_k": 1.3}, "thermodynamics": {"method": "Our harmonic sums over the same r²SCAN+rVV10 modes of our DFT code, at constant volume.", "known_error": "They weren't checked against measurements. They leave out anharmonicity, expansion, the glass transition and the configurational entropy.", "heat_capacity_j_per_g_k": {"100 K": 0.183, "150 K": 0.296, "200 K": 0.387, "250 K": 0.456, "300 K": 0.506, "400 K": 0.571, "500 K": 0.608, "600 K": 0.631}, "vibrational_entropy_at_300_k_j_per_k_and_mole_of_atoms": 17.5, "zero_point_energy_mev_per_atom": 73.0}, "vibrations": {"method": "Our sums over the same harmonic r²SCAN+rVV10 modes and Allen–Feldman diffusivities of our DFT code, with the cells pooled. A participation ratio is 1 where all atoms share a mode's energy equally.", "known_error": "They weren't checked against measurements. In four cells of various glasses, VASP's wavenumbers agreed within about 5 cm⁻¹ (root mean square). So small a cell describes the lowest band poorly, and overstates a localised mode's participation ratio.", "columns": ["per cent of the modes", "their mean diffusivity in mm²/s", "per cent of the conductivity at 300 K", "their mean participation ratio at Γ", "per cent of the infrared intensity at Γ, by the Born charges of every cell"], "by_wavenumber_per_cm": {"0 to 50": [0.7, 1.673, 3.9, 0.17, 0.0], "50 to 100": [4.7, 0.708, 10.8, 0.24, 0.7], "100 to 150": [7.7, 0.542, 13.4, 0.29, 1.6], "150 to 200": [8.6, 0.486, 13.1, 0.35, 3.4], "200 to 250": [8.5, 0.422, 10.8, 0.42, 5.7], "250 to 300": [8.7, 0.376, 9.4, 0.44, 8.8], "300 to 350": [8.0, 0.353, 7.7, 0.45, 11.4], "350 to 400": [7.9, 0.341, 6.8, 0.43, 12.1], "400 to 450": [7.6, 0.341, 6.1, 0.41, 12.1], "450 to 500": [7.2, 0.331, 5.2, 0.38, 11.1], "500 to 550": [6.5, 0.299, 3.9, 0.35, 8.7], "550 to 600": [5.5, 0.279, 2.8, 0.34, 6.5], "600 to 650": [4.3, 0.292, 2.1, 0.32, 4.9], "650 to 700": [4.2, 0.271, 1.7, 0.28, 3.8], "700 to 750": [3.8, 0.227, 1.2, 0.24, 3.5], "750 to 800": [3.2, 0.21, 0.8, 0.18, 2.1], "800 to 850": [1.6, 0.173, 0.3, 0.11, 1.7], "850 to 900": [1.0, 0.133, 0.1, 0.07, 1.1], "900 to 950": [0.5, 0.068, 0.0, 0.04, 0.6]}}, "dielectric_response": {"method": "Perturbation theory in r²SCAN+rVV10 by our DFT code, on a shifted 2×2×2 mesh, with the ions' part from the harmonic modes at Γ. One soft mode can dominate that part in a cell, so these are medians over every cell.", "known_error": "These weren't themselves checked against measurements. In 356 oxide cells both constants were a median 2% above those of a method in VASP, whose static constant erred by about 25% against measured oxides. That one was 1.6 to 1.8 times too high for five of nine films with much La or Zr, and only 0.4 to 0.6 of the four highest measured constants, those of Nb₂O₅, SrTa₂O₆, LaLuO₃ and a bismuth borate.", "electronic_dielectric_constant": 4.03, "static_dielectric_constant": 17.4, "mean_born_charges_e": {"Al": 2.92, "O": -2.35, "Y": 3.86, "Zr": 4.9}}, "run_times": ["r²SCAN+rVV10 relaxation, perturbation theory with a field and Allen–Feldman sums in our DFT code, 6 runs (99 to 102 atoms): 458 to 519 s each on 16 vCPUs (AMD EPYC)."]}